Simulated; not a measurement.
{"step": "Si2Cl6* → SiCl2SiCl3* + Cl*", "covered_by": "Si*, 16 in the cell, or 13.7 a nm²", "face": "CoSi(100)", "about": "Part of a network of reactions for the thermal atomic layer deposition of CoSi on itself. The slab was cut from the crystal at rev-vdW-DF2's lattice (a = 4.419 Å), and is 7.5 Å thick, with its lowest 50% of atoms held and Co and Si outermost. In rev-vdW-DF2 it had the lowest surface energy, by only 1 to 3%, of 29 endings of 6 low-index faces that aren't polar, each in its smallest cell, at chemical potentials midway between those of the film's equilibria with its two neighbouring solids. In rev-vdW-DF2's tests of this slab with Cl, CO and an adatom, a finer k-mesh than the energies' moved an energy of adsorption by up to 0.008 eV (0.5%), a wider cell (where the site was the same) by 0.005 eV (0.3%), and more held layers by 0.01 eV (0.7%), where the percentages are of those energies' mean size. The clean slab has no moment in rev-vdW-DF2, but r²SCAN+rVV10 has a magnetic state that is 20 meV an atom lower, which isn't used.", "method": "Plane-wave PAW DFT in our DFT code. rev-vdW-DF2 made the structures and vibrations, from starts that learned potentials proposed, and r²SCAN+rVV10, optB88-vdW and RPBE are single points on those structures. optB88-vdW is close kin to rev-vdW-DF2, so their agreement shows little. RPBE has no dispersion, so it binds large fragments too weakly, to the slab and to each other. A star marks what is adsorbed. Energies are electronic, with no zero-point energy unless they say so. PET-MAD ran with D3 dispersion. The slab is Co48Si48, with its lowest 48 atoms held, in a cell of 1.17 nm² by 27.5 Å, with a dipole correction. Its k-mesh is 2×2 shifted for structures and 3×3 for energies, which are extrapolated from a Gaussian smearing of 0.2 eV. Each energy had a search for lower electronic states. rev-vdW-DF2's also tested for a magnet, and the other methods have spin only where it found one. In a bond or a structure the slab's atoms are marked (s) and the layer's (l), and z is from the slab's highest atom under the layer alone. Atoms count as bonded within 1.22 times the sum of their covalent radii plus 0.1 Å, and hollows of different stacking aren't told apart. Wavenumbers are with the slab held still, so by the reduced mass the stretch of a bond to one of its atoms is too low, by up to about half where that atom is much the lighter. The layer is held still too, so the stretch of a heavy atom's bond to one of its light atoms can be several times too low. The layer serves as the surface. Its atoms stay near their places in the lowest arrangement found in which all touch the slab, and none of the slab's moves by over about 1.8 Å. Each energy is taken against that layer alone. Whatever the equation names is added to the whole layer. Whether such a layer would form, or last at a process's temperature, isn't tested here. Each reactant and product is at its lowest found, in a cell of its own with the whole layer. But Si2Cl6* was sought by landing the free molecule, so a lower form may lie behind a barrier. A path may pass through such a form, and the values still count from the given one.", "the_layer_alone_in_rev-vdW-DF2": {"copies_by_their_bonds": {"Si to 1 Co and 1 Si": 6, "Si to 2 Co and 1 Si": 3, "Si to 1 Co": 2, "Si to 2 Co and 2 Si": 2, "Si to 1 Si": 2, "Si to 2 Co and 3 Si": 1}, "contacts_of_bonding_length_between_copies": {"Si–Si": 22}}, "search": "The learned potential PET-MAD began 18 scans and 40 guesses with the bonds half made, and refined the lowest. DFT tried 3 of its lowest paths, and a lower one may exist. Moves between sites are taken to be faster than the step.", "known_errors": ["Against 15 barriers of small molecules on Ru, Rh, Ir and NiAl, derived from measurements (three are those of functionals that match molecular beams, one of them RPBE), the mean absolute error was 0.41 eV (46% of the mean size) in rev-vdW-DF2, 0.50 (55%) in r²SCAN+rVV10, 0.35 (39%) in optB88-vdW and 0.16 (18%) in RPBE. On average rev-vdW-DF2 put the 7 from the gas 0.56 eV (77%) too low, the 5 splittings on the surface 0.29 eV (31%) too low and the 3 recombinations 0.28 eV (22%) too high. In rev-vdW-DF2, 29 differences between them of over 0.2 eV (0.87 on average) were 58% off, and 86% had the right sign. So rev-vdW-DF2 missed our pass mark (0.2 eV and 25%, with differences under 50% off and 85% right in sign). RPBE met it. Trends between faces are barely tested. No measured case had a halogen, a precursor or a large ligand, or was on Mo or a silicide.", "That check is of clean faces. Among spectators only two values were checked, water's binding among O on Ru and CO's barrier to burning among O on Rh (with 0.44 of a layer, against the measured 0.5), and the mean absolute error was 0.18 eV (20% of the mean size) in rev-vdW-DF2, 0.33 (37%) in r²SCAN+rVV10, 0.18 (21%) in optB88-vdW and 0.27 (30%) in RPBE. These are too few for a pass.", "A lower arrangement may exist. A fragment that is no step's reactant has seldom had such a start.", "Of 161 random states and tops on covered faces, a search twice as long from another seed found one lower by over 0.1 eV for 29 (18%), by 1.12 eV at most, and only a higher one for 25. It found one for 1 of the 2 that had none.", "In 14 random cases with no spin in the narrower cells, VASP's r²SCAN+rVV10 gave the saddles' heights over their two ends within 0.008 eV of this program's on average (1.0% of their mean size), and 0.04 eV at worst."], "outcome": "The top is a saddle that was converged on DFT's forces, with a negative curvature along its mode. DFT relaxations from its two sides gave the structures before and after it. Those could stop at 0.05 eV/Å, so either may be a shelf and no true minimum.", "top_above_the_reactants_eV": {"covered": {"rev-vdW-DF2": 0.38, "r²SCAN+rVV10": 0.48, "optB88-vdW": 0.43, "RPBE": 0.9, "range": "0.52 eV, 95% of their mean size (0.10 eV without RPBE)"}, "clean": {"rev-vdW-DF2": 0.16, "r²SCAN+rVV10": 0.21, "optB88-vdW": 0.11, "RPBE": 0.09}}, "top_above_the_free_molecule_eV": {"covered": {"rev-vdW-DF2": -0.23, "r²SCAN+rVV10": -0.15, "optB88-vdW": -0.36, "RPBE": 1.33, "range": "1.69 eV, 327% of their mean size (0.21 eV without RPBE)", "signs": "differ, but only by RPBE's"}, "clean": {"rev-vdW-DF2": -1.58, "r²SCAN+rVV10": -1.65, "optB88-vdW": -1.67, "RPBE": 0.23}}, "rise_of_the_top_from_the_clean_face_eV": {"rev-vdW-DF2": 1.35, "r²SCAN+rVV10": 1.51, "optB88-vdW": 1.31, "RPBE": 1.09, "range": "0.42 eV, 32% of their mean size (0.20 eV without RPBE)", "signs": "agree"}, "rates": {"about": "By transition-state theory, at kT/h over the highest in free energy of the top and the two sides, with no tunnelling, diffusion or count of equivalent paths. Where two fragments meet, a constant is per site, and is to be multiplied by both coverages. The adsorbate's atoms vibrate harmonically on a rigid slab, with imaginary modes and those under 50 cm⁻¹ raised to that, which understates the entropy of what is loosely bound. They leave out the layer's own vibrations and the entropy of its arrangements. The products apart have no energy here, so no rise to them is counted.", "°C": [200, 300, 400], "forward": {"rev-vdW-DF2_zero_point_change_to_the_top_eV": -0.02, "rev-vdW-DF2_prefactor_over_the_top_at_300_°C_per_s": "1.2e+12", "log10_rate_constant_per_s": {"rev-vdW-DF2": [8.2, 8.9, 9.4], "r²SCAN+rVV10": [7.2, 8.1, 8.7], "optB88-vdW": [7.7, 8.5, 9.0], "RPBE": [2.7, 4.3, 5.5], "range": [5.5, 4.6, 3.9], "range_without_RPBE": [1.0, 0.8, 0.7]}}, "from_the_gas": {"about": "Of an ideal gas that is trapped at every collision, and then either leaves or takes this step, on 15 sites a nm².", "collisions_per_site_and_s_at_10_Pa": [4900.0, 4500.0, 4100.0], "log10_chance_per_collision": {"rev-vdW-DF2": [-2.9, -3.1, -3.3], "r²SCAN+rVV10": [-3.8, -3.9, -3.9], "optB88-vdW": [-1.6, -2.0, -2.3], "RPBE": [-19.5, -16.8, -14.9], "range": [17.9, 14.8, 12.6], "range_without_RPBE": [2.2, 1.9, 1.6]}}}, "in_rev-vdW-DF2": {"apart": {"Si2Cl6*": "no bond to the slab", "Cl*": "Cl to 1 Si"}, "along_the_path": {"before": {"eV_against_the_top_on_the_structures_mesh": -0.37, "parting_Si5–Cl6_Å": 2.05, "bonded": "no bond to the slab"}, "top": {"eV_against_the_top_on_the_structures_mesh": 0.0, "parting_Si5–Cl6_Å": 2.15, "bonded": "no bond to the slab"}, "after": {"eV_against_the_top_on_the_structures_mesh": -0.92, "parting_Si5–Cl6_Å": 4.3, "bonded": "Si to 1 Si; Cl to 1 Si"}}, "at_the_top": {"bonds_to_the_slab_Å": "none, and the nearest contact is 2.97 Å", "own_bonds_Å": {"Cl1–Si2": 2.07, "Si2–Cl3": 2.05, "Si2–Cl4": 2.08, "Si2–Si5": 2.37, "Si5–Cl6": 2.15, "Si5–Cl7": 2.08, "Si5–Cl8": 2.1}, "bader_charge_e": -0.38, "bader_charges_e": {"Cl1": -0.75, "Si2": 2.02, "Cl3": -0.71, "Cl4": -0.74, "Si5": 1.97, "Cl6": -0.73, "Cl7": -0.73, "Cl8": -0.71}, "work_function_eV": {"the_layer_alone": 4.54, "with_it": 5.16}, "wavenumbers_cm-1": "59i 20 30 32 44 56 57 76 99 108 130 139 156 173 181 200 222 284 398 431 507 520 531 554", "structure_Å": "Cl1 0.00 0.00 4.38; Si2 1.24 -1.38 5.31; Cl3 0.92 -1.16 7.33; Cl4 0.60 -3.27 4.77; Si5 3.50 -1.04 4.69; Cl6 5.24 -1.36 3.48; Cl7 3.61 1.02 5.03; Cl8 4.22 -2.11 6.35"}}, "notes": ["Si2Cl6* is bound differently on the clean face (Cl to 1 Co (×3); Si to 1 Co), so the two faces' values are of unlike states.", "Si2Cl6* is taken as it lands from the gas, with no full bond from its Si to the slab. A form with one may be much lower, and may be the one in which it lands on another face.", "The two faces' tops are bound in unlike ways, so their difference includes a change of path.", "In RPBE the reactant lies above the free molecule at this structure, so barriers and rates from that state mean little there."], "doubts": ["Some of these results are doubtful; see the notes after them."], "notes_on_the_results": {"doubts": ["In rev-vdW-DF2 2 of 5 starts of Si2Cl6* on the clean face didn't stay as they were. The lowest of those became SiCl2SiCl3* + Cl*, 0.03 eV above the given state, which may be short-lived."]}, "run_times": ["a search for a fragment's layers with the learned potential PET-MAD (120 atoms): 4,148 s on 16 vCPUs (AMD EPYC).", "anneals by molecular dynamics, and relaxations with a learned potential, and not DFT (112 atoms): 157 s on one shared H100.", "relaxations with a learned potential, and not DFT (112 atoms): 2 s on one shared H100.", "rev-vdW-DF2 relaxation of a slab in our DFT code, 4 runs (112 atoms): 84 to 104 s each on 16 vCPUs (AMD EPYC).", "rev-vdW-DF2 single point on a slab in our DFT code, with a search for lower electronic states, 4 runs (112 to 120 atoms): 28 to 774 s each on 16 vCPUs (AMD EPYC, Intel Xeon).", "a search for a fragment's poses with the learned potential PET-MAD (120 atoms): 897 s on 16 vCPUs (AMD EPYC).", "a search for a step's saddles with the learned potential PET-MAD (120 atoms): 2,367 s on 16 vCPUs (AMD EPYC).", "rev-vdW-DF2 search for a saddle and its ends in our DFT code, with the learned potential PET-MAD choosing the steps (120 atoms): 1,342 s on 16 vCPUs (Intel Xeon).", "r²SCAN+rVV10 single point on a slab in our DFT code, with a search for lower electronic states, 2 runs (112 to 120 atoms): 271 to 276 s each on 16 vCPUs (Intel Xeon).", "optB88-vdW single point on a slab in our DFT code, with a search for lower electronic states, 2 runs (112 to 120 atoms): 52 to 162 s each on 16 vCPUs (AMD EPYC, Intel Xeon).", "RPBE single point on a slab in our DFT code, with a search for lower electronic states, 2 runs (112 to 120 atoms): 74 to 97 s each on 16 vCPUs (AMD EPYC, Intel Xeon).", "rev-vdW-DF2 force constants of an adsorbate by finite differences in our DFT code, 2 runs (120 atoms): 748 to 807 s each on 16 vCPUs (Intel Xeon)."]}